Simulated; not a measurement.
{"formula": "CrN", "space_group": "Pmmn", "property": "the optical frequencies, with the atoms that move in each", "method": {"name": "lattice dynamics at Γ, starting from the crystal as relaxed in optB88-vdW", "program": "VASP 6.6.1", "run_in": "optB88-vdW", "as_run": ["VASP calculated the vibrations at Γ from displacements in optB88-vdW, for the relaxed crystal, in its magnetic order."], "in_general": "The harmonic frequencies at the zone centre of the primitive cell are calculated in the ground state's own method and magnetic order, for a metal or an insulator. They leave out the longitudinal shift, anharmonicity and the rest of the zone, so they can't show that a crystal is stable. Against 15 or more crystals' measurements, r²SCAN's and HSE06's highest frequency was typically 2 or 3% off, more if soft. Our DFT code gives the force constants, or VASP the forces on displaced atoms, from which our own scripts take them. The scripts impose the crystal's symmetry and the acoustic sum rule, and find the modes."}, "notes": ["VASP calculated the vibrations at Γ from displacements in optB88-vdW, for the relaxed crystal, in its magnetic order."], "structure": {"origin_choice": 2, "cell": {"a": 2.993, "b": 4.092, "c": 2.858}, "sites": [["Cr", "2a", 0.25, 0.25, 0.2067], ["N", "2b", 0.25, 0.75, 0.2838]], "relaxed_in": "optB88-vdW", "starting_structure": "a measured one from the Crystallography Open Database"}, "values": {"lowest_optical_vibration_at_Γ_in_cm⁻¹": 211, "highest_vibration_at_Γ_without_the_longitudinal_shift_in_cm⁻¹": 537}, "notes_on_the_results": {"notes": ["Optical vibrations at Γ in cm⁻¹, each with the element that has the largest share of its kinetic energy: 211 (79% N), 212 (93% Cr), 215 (99% Cr), 256 (97% Cr), 355 (79% N), 376 (99% N), 432 (79% N), 467 (93% N), 537 (97% N).", "Each element's frequency in cm⁻¹, if one of its atoms moved in every primitive cell, all in step, with the other atoms held, as a root mean square over sites and directions: Cr 204 and N 390. That leaves out the forces between an atom and its own copies, the nearest 2.9 Å away, so an atom that moved alone could be far faster. The root mean square of all the frequencies at Γ, with the three acoustic ones as zero, is 311 cm⁻¹."]}, "run_times": {"this_calculation": ["VASP, optB88-vdW forces in one displaced cell for Γ phonons, 6 runs (8 atoms, 1,260 k-points, spin-polarised): 5.0 to 28 min each on 16 vCPUs (AMD EPYC), summing to 73 min."]}}